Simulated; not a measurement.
{"formula": "Hf2RhIrBi2", "space_group": "Pm", "property": "relaxed structure and formation energy", "method": {"name": "r²SCAN", "program": "dft", "known_error": "On compounds other than oxides and halides in our tests, it missed measured formation enthalpies by 0.06 eV per atom and volumes by 1.6% on average. Its competing phases and elements may have used any of our builds. Put on one zero, their energies agreed within 0.13 meV per atom in nine of ten, but about one magnetic run in fifty ended in another state."}, "notes": ["A learned potential took the relaxation's first steps, and DFT finished it. No distortion of lower symmetry was looked for, except any that an order of spins or orbitals brings, so the crystal may be unstable against one.", "The values with spin–orbit coupling rest on a further run, with no atom moved. All the others leave it out. In our tests on four compounds of Pb, formation energies lay 0.12 eV per atom below measured enthalpies on average without the coupling, and 0.03 below with it.", "The hull is built from a list of measured and predicted phases of these elements, in the same method. Most of those were relaxed by a learned potential and then loosely by DFT, which in a few left the potential's cell as it was.", "In our tests the cohesive energies of 22 transition metals missed by 0.4 eV per atom on average, and a compound carries its elements' errors in proportion.", "Without spin–orbit coupling, which lowers free atoms of Tl, Pb, Bi and Po, the cohesive energy is too high.", "A label such as Hf1 counts that element's sites, in the structure's order.", "Our list of phases has no other structure of this formula, so none was compared.", "Its band edges weren't searched for again with spin–orbit coupling, so its gap with that may be too wide. Its two gaps alone don't show whether spin–orbit coupling has inverted the bands.", "Without spin–orbit coupling, the gap in r²SCAN of a compound of Pb, Bi or Po can be far wider than the real one, as it is in PbTe and Bi₂Te₃."], "caution": "Some of these results are doubtful; see the notes after them.", "values": {"formation_energy_eV_per_atom": -0.721, "energy_above_hull_meV_per_atom": 0, "cohesive_energy_eV_per_atom": 5.7, "band_gap_eV": 0.14, "gap_is_direct": true, "least_direct_gap_eV": 0.14, "density_g_per_cm3": 13.57, "volume_Å3_per_atom": 21.83, "magnetic_order": "none", "formation_energy_with_spin_orbit_eV_per_atom": -0.668, "band_gap_with_spin_orbit_eV": 0.1, "least_direct_gap_with_spin_orbit_eV": 0.1, "dimensions_of_bonding": 3, "is_polar": true, "nearest_neighbours_Å": {"Rh–Bi": 2.74, "Hf–Ir": 2.75, "Hf–Rh": 2.76, "Ir–Bi": 2.77}, "neighbours": {"Hf1, Hf6 and Hf7": "2 Ir at 2.76 Å, 2 Rh at 2.78 Å and 6 Bi at 3.18 to 3.21 Å", "Hf2, Hf3 and Hf8": "3 Ir at 2.76 to 2.78 Å, 1 Rh at 2.77 to 2.78 Å and 6 Bi at 3.20 to 3.22 Å", "Hf4": "4 Rh (2 at 2.76 and 2 at 2.77 Å) and 6 Bi (2 at 3.18 and 4 at 3.19 Å)", "Hf5": "1 Ir at 2.75 Å, 3 Rh at 2.77 Å and 6 Bi (3 at 3.19, 2 at 3.20 and 1 at 3.21 Å)", "Rh1, Rh2, Rh3 and Rh4": "4 Bi at 2.74 to 2.77 Å and 4 Hf at 2.76 to 2.78 Å", "Ir1, Ir2, Ir3 and Ir4": "4 Bi at 2.77 to 2.80 Å and 4 Hf at 2.75 to 2.78 Å", "Bi1, Bi7 and Bi8": "3 Rh at 2.76 to 2.77 Å, 1 Ir at 2.79 to 2.80 Å and 6 Hf at 3.18 to 3.21 Å", "Bi2, Bi3 and Bi5": "2 Rh at 2.74 to 2.75 Å, 2 Ir at 2.79 Å and 6 Hf at 3.18 to 3.22 Å", "Bi4": "1 Rh at 2.75 Å, 3 Ir at 2.78 Å and 6 Hf at 3.19 to 3.22 Å", "Bi6": "4 Ir (3 at 2.77 and 1 at 2.78 Å) and 6 Hf (1 at 3.19 and 5 at 3.20 Å)"}, "lowest_mixture_of_other_formulas": [{"formula": "Hf3RhIr2Bi3", "space_group": "P3m1", "share_of_atoms": 0.75, "formation_energy_eV_per_atom": -0.716, "structure_is_from": "our own calculations"}, {"formula": "HfRhBi", "space_group": "F-43m", "share_of_atoms": 0.25, "formation_energy_eV_per_atom": -0.737, "structure_is_from": "Alexandria"}], "energy_above_that_mixture_meV_per_atom": 0}, "structure": {"cell": {"a": 7.838, "b": 4.524, "c": 15.002, "beta": 100.01}, "sites": [["Hf", "1a", 0, 0, 0], ["Hf", "1a", 0.2493, 0, 0.7494], ["Hf", "1a", 0.498, 0, 0.4985], ["Hf", "1a", 0.7487, 0, 0.2492], ["Hf", "1b", 0.2466, 0.5, 0.2482], ["Hf", "1b", 0.4956, 0.5, 0.9982], ["Hf", "1b", 0.7458, 0.5, 0.7485], ["Hf", "1b", 0.9968, 0.5, 0.4984], ["Rh", "1a", 0.4352, 0, 0.3105], ["Rh", "1a", 0.6852, 0, 0.0618], ["Rh", "1a", 0.9348, 0, 0.8116], ["Rh", "1b", 0.9346, 0.5, 0.3106], ["Ir", "1a", 0.1852, 0, 0.5613], ["Ir", "1b", 0.1856, 0.5, 0.0617], ["Ir", "1b", 0.4354, 0.5, 0.8114], ["Ir", "1b", 0.6849, 0.5, 0.5614], ["Bi", "1a", 0.1224, 0, 0.3722], ["Bi", "1a", 0.3764, 0, 0.1248], ["Bi", "1a", 0.6266, 0, 0.8756], ["Bi", "1a", 0.8735, 0, 0.6254], ["Bi", "1b", 0.1188, 0.5, 0.8727], ["Bi", "1b", 0.3718, 0.5, 0.6234], ["Bi", "1b", 0.6217, 0.5, 0.3721], ["Bi", "1b", 0.8694, 0.5, 0.1239]], "relaxed_in": "r²SCAN", "before_relaxation": {"source": "a calculated one from the Open Quantum Materials Database", "space_group": "Pm", "cell": {"a": 7.88, "b": 4.549, "c": 15.083, "beta": 100.01}, "sites": [["Hf", "1a", 0, 0, 0], ["Hf", "1a", 0.2495, 0, 0.7494], ["Hf", "1a", 0.4981, 0, 0.4988], ["Hf", "1a", 0.7485, 0, 0.2492], ["Hf", "1b", 0.2468, 0.5, 0.2483], ["Hf", "1b", 0.4956, 0.5, 0.9982], ["Hf", "1b", 0.7459, 0.5, 0.7486], ["Hf", "1b", 0.9972, 0.5, 0.4988], ["Rh", "1a", 0.4353, 0, 0.3108], ["Rh", "1a", 0.6852, 0, 0.0618], ["Rh", "1a", 0.935, 0, 0.8116], ["Rh", "1b", 0.9347, 0.5, 0.3109], ["Ir", "1a", 0.1854, 0, 0.5615], ["Ir", "1b", 0.1855, 0.5, 0.0617], ["Ir", "1b", 0.4356, 0.5, 0.8114], ["Ir", "1b", 0.6851, 0.5, 0.5616], ["Bi", "1a", 0.1224, 0, 0.3724], ["Bi", "1a", 0.3761, 0, 0.1248], ["Bi", "1a", 0.6263, 0, 0.8754], ["Bi", "1a", 0.8735, 0, 0.6254], ["Bi", "1b", 0.1193, 0.5, 0.8728], ["Bi", "1b", 0.3722, 0.5, 0.6237], ["Bi", "1b", 0.622, 0.5, 0.3724], ["Bi", "1b", 0.8697, 0.5, 0.1241]]}}, "notes_on_the_results": {"notes": ["With a gap as narrow as this crystal's, r²SCAN can put the wrong valley lowest, as it does in Ge.", "The formation energy is relative to hcp Hf, fcc Rh, fcc Ir and rhombohedral Bi.", "No moments survive from a start with parallel spins.", "The band gap is direct, at Γ."]}, "run_times": {"relaxation_and_ground_state": ["The learned potential PET-MAD, first guess at the structure, which DFT may not use (24 atoms): 12 s on 4 vCPUs (Intel Xeon).", "r²SCAN single point, 3 runs (24 atoms): from 44 s (30 k-points, light settings) to 68 s (18 k-points, spin-polarised) on 4 vCPUs (AMD EPYC), summing to 2.7 min.", "r²SCAN single point, 2 runs (24 atoms): 28 s (64 k-points) and 30 s (30 k-points, spin-polarised, light settings) on 16 vCPUs (AMD EPYC).", "r²SCAN relaxation (24 atoms, 40 k-points, 5 steps): 48 s on 16 vCPUs (AMD EPYC).", "r²SCAN single point with band energies, 3 runs (24 atoms, 40 k-points): from 23 s (bands at 5 k-points) to 63 s (bands at 91 k-points) on 16 vCPUs (AMD EPYC), summing to 1.9 min.", "r²SCAN+SOC single point with band energies (24 atoms, 30 k-points, bands at 11 k-points): 1.8 min on 16 vCPUs (AMD EPYC).", "Together these used 99 vCPU-minutes."]}}